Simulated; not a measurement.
{"material": "amorphous SiO₂/largely crystalline HfO₂ with an oxide layer of 75% Sr and 25% Nb", "family": "dipole layers between amorphous silica and largely crystalline hafnia", "design": {"dopant": "Nb", "codopant": "Sr", "share": 75}, "added_cations_1e14_per_cm2": {"Nb": 1.81, "Sr": 5.44}, "method": "Learned potentials made this structure. NEP89 quenched the two films, and PET-MAD relaxed them, and then, with every mass set to 25 u, melted the middle of the stack at 5000 K, held it at 3200 K for 4.5 ps, cooled it to 1400 K in 9 ps and then to 100 K, and relaxed it. r²SCAN at 500 eV (PAW, Γ point, dipole correction) then relaxed it for up to 12 steps, towards 0.12 eV/Å. Atoms tagged 0 stayed where the potentials put them, and those tagged 2 moved as one body. The undoped stacks' and crystalline oxides' values were calculated beforehand in the DFT code, with the same PAW files. A threshold shift is the vacuum step of a blank, which is the same stack with a layer of HfO₂, less this stack's.", "check_against_measurements": "This method missed its check: for six elements, differences between mean shifts were 0.32 V off, where 0.25 was allowed and predicting no change gives 0.44. That supports a large change's direction, and not its size. The other quantities are unchecked. No measured shift was compared for Nb. Measured with Sr alone, in other stacks: the most negative of five caps of unknown dose (Kirsch et al., Applied Physics Letters, 2008), whose shifts were 0.25 to 0.6 V in size (Sivasubramani et al., VLSI Symposium 2007).", "limits": "There is no silicon channel, gate metal or fixed charge, and the layer was put at the interface by hand. The potentials have no explicit long-range electrostatics. PET-MAD's energies favour large dipoles more than r²SCAN's do, so it probably exaggerates differences between layers. The slab's free faces can set its gap. The melt's height is fixed by an assumed volume for each oxide, which the added thickness mostly repeats.", "note": "This is one small glass. Its step scatters from glass to glass by 0.6 to 1.2 V, depending on the layer, so only the mean of many is a prediction. A state's shares are as the DFT code divides it among the atoms, and another division would give other shares.", "zero_of_the_shifts": "The blank only adds HfO₂ to HfO₂, which should shift nothing, yet its vacuum step lies 0.26 ± 0.05 V from that of the stack with no layer, for an unknown cause. So the zero of these shifts is unsure by about that much, and those from the blank were mostly more negative than the measured ones.", "threshold_shift_of_all_cells_V": {"mean": -0.974, "standard_error": 0.083, "cells": 128, "mean_from_the_stack_with_no_layer": -0.709}, "r2SCAN": {"vacuum_step_hafnia_less_silica_eV": -0.441, "slab_gap_eV": 3.648, "highest_filled_state_shares": {"Si": 0.02, "O": 0.95, "Hf": 0.01, "Sr": 0.01, "Nb": 0.01}, "lowest_empty_state_shares": {"Si": 0.01, "O": 0.33, "Hf": 0.04, "Sr": 0.01, "Nb": 0.61}, "threshold_shift_V": -1.642, "largest_force_left_eV_per_angstrom": 0.108, "dopants": {"Nb": {"effective_coordination_number": 4.71, "oxygen_bond_angstrom": 1.943, "share_of_its_oxygens_on_Si": 0.64, "share_of_its_oxygens_on_Hf": 0.18}, "Sr": {"effective_coordination_number": 5.38, "oxygen_bond_angstrom": 2.537, "share_of_its_oxygens_on_Si": 0.7, "share_of_its_oxygens_on_Hf": 0.3}}, "Si_O_Si_bridges": 39, "oxygens_on_one_Si": 18, "O_O_bonds": 0}, "structure_from_the_learned_potentials": {"cell_angstrom": [10.5, 10.5, 29.0], "elements": "Si Si Si O O Si O Si O O O O O Si O Si O Si O O O Si O O Si O O O O O Si Si Si O Si Si O Si O O O O Si O Si O O O O O Si Si O O O Si Si O O O Si O O Si O O O O O O O O Hf O O O Hf O O O O O O O O O O O Hf Hf O O O O Hf O Hf Hf Hf Hf Hf O O O O Hf O Hf O Hf Hf O O O O Hf O O Hf O Hf Hf Hf O O Hf Hf O Hf Hf O O O O Hf O O O O O O O O O O Sr O O O Nb Nb O O O Sr O Sr O O Sr O Sr Sr", "tags": "1000001001111010101000100000111111001100000110100011111111101111011010001222122122122221111112211121212112121222112111222112211122122121112212211111111111111111111", "positions_angstrom": [[3.585, 6.492, 11.837], [4.351, 6.326, 8.743], [2.448, 8.462, 7.894], [2.838, 4.144, 6.054], [7.627, 9.33, 5.196], [5.653, 1.527, 7.643], [4.935, 0.954, 8.952], [7.677, 0.293, 5.891], [6.146, 0.677, 6.324], [2.913, 2.123, 11.942], [4.454, 3.249, 13.552], [3.932, 6.415, 10.272], [6.874, 9.953, 12.753], [7.079, 5.138, 5.996], [0.753, 6.895, 15.181], [1.261, 4.443, 6.304], [1.559, 3.677, 10.453], [0.442, 7.311, 6.245], [5.368, 9.593, 10.512], [1.574, 8.473, 6.51], [0.241, 3.421, 5.503], [9.214, 2.897, 5.819], [0.816, 3.12, 13.156], [8.537, 1.519, 5.16], [8.112, 7.9, 5.826], [5.745, 7.101, 8.585], [7.882, 7.853, 7.447], [10.353, 6.924, 7.695], [9.693, 4.791, 9.975], [1.754, 10.086, 13.205], [0.41, 7.341, 9.193], [9.451, 1.034, 11.261], [9.072, 6.124, 10.789], [1.341, 6.146, 9.745], [7.291, 6.694, 8.436], [4.309, 4.074, 6.732], [9.047, 5.926, 12.335], [6.447, 9.528, 16.747], [3.362, 9.729, 8.242], [4.557, 2.524, 7.045], [8.149, 4.062, 5.435], [8.451, 0.153, 7.308], [8.473, 1.536, 8.177], [9.792, 7.533, 10.33], [4.126, 10.217, 9.603], [7.405, 5.312, 7.588], [1.339, 8.617, 9.071], [3.285, 7.091, 7.808], [7.002, 2.208, 8.246], [9.685, 7.836, 5.392], [5.579, 10.378, 11.951], [1.375, 2.676, 11.728], [7.663, 6.28, 9.963], [2.677, 5.324, 12.555], [0.475, 1.501, 11.068], [2.182, 7.154, 15.842], [2.853, 9.556, 12.212], [8.836, 1.23, 9.711], [3.41, 6.845, 14.781], [4.376, 4.826, 8.167], [4.422, 2.76, 11.98], [4.914, 6.31, 12.754], [4.949, 3.82, 10.959], [0.775, 4.653, 9.501], [0.984, 4.418, 7.923], [2.952, 10.258, 10.716], [4.33, 9.874, 12.9], [9.368, 2.627, 7.417], [9.364, 10.174, 12.091], [7.318, 6.586, 5.262], [1.026, 5.926, 5.666], [5.529, 4.662, 5.807], [1.254, 10.01, 19.679], [3.826, 6.416, 22.018], [6.313, 1.17, 23.777], [3.826, 9.916, 22.019], [6.355, 2.915, 19.737], [6.356, 6.416, 21.82], [1.109, 6.412, 21.841], [5.065, 6.061, 18.117], [6.312, 4.667, 23.774], [3.514, 1.162, 23.838], [5.138, 1.109, 20.166], [8.753, 8.164, 23.84], [1.068, 4.663, 23.797], [6.313, 8.172, 23.77], [9.083, 2.909, 22.025], [8.324, 2.061, 14.854], [6.657, 10.014, 19.671], [3.822, 7.98, 18.036], [5.328, 8.208, 19.835], [10.422, 4.658, 20.223], [7.773, 6.635, 18.176], [6.355, 9.923, 21.816], [2.365, 6.413, 23.42], [8.223, 4.539, 16.593], [1.357, 6.199, 19.642], [9.165, 4.783, 18.311], [10.2, 1.161, 22.32], [6.725, 5.92, 16.456], [7.606, 9.914, 23.405], [2.303, 4.415, 19.041], [1.11, 9.914, 21.839], [8.486, 1.975, 12.188], [5.247, 4.692, 20.299], [2.365, 2.912, 23.42], [0.13, 8.168, 20.2], [10.198, 4.661, 22.323], [7.926, 8.468, 20.093], [7.606, 6.414, 23.407], [2.365, 9.913, 23.421], [9.082, 9.912, 22.023], [2.375, 1.472, 19.641], [3.02, 2.292, 16.969], [6.358, 2.912, 21.817], [0.944, 2.873, 19.687], [2.687, 7.587, 19.621], [7.55, 1.311, 19.268], [7.606, 2.91, 23.406], [3.513, 8.163, 23.837], [4.944, 4.666, 22.301], [3.616, 4.319, 17.297], [6.316, 6.345, 19.688], [1.11, 2.907, 21.838], [3.828, 2.914, 22.022], [9.242, 8.193, 18.654], [3.898, 1.19, 18.388], [2.621, 6.267, 17.231], [4.943, 8.167, 22.299], [4.946, 1.166, 22.3], [3.022, 9.855, 18.625], [1.069, 8.165, 23.797], [8.752, 4.66, 23.838], [10.378, 6.444, 18.257], [10.199, 8.164, 22.322], [10.236, 3.085, 18.08], [10.473, 1.109, 20.213], [10.46, 9.755, 18.182], [1.07, 1.165, 23.797], [8.756, 1.16, 23.839], [9.506, 10.156, 14.792], [9.083, 6.413, 22.028], [3.512, 4.665, 23.835], [2.581, 4.302, 15.389], [6.797, 10.237, 15.37], [10.494, 8.388, 13.335], [2.761, 7.923, 12.023], [2.647, 8.585, 16.467], [5.068, 3.019, 18.213], [3.785, 5.012, 14.166], [8.256, 0.561, 13.865], [5.484, 1.485, 11.798], [7.757, 9.455, 17.737], [7.494, 6.668, 14.923], [5.751, 8.093, 14.078], [5.074, 4.874, 15.775], [9.038, 1.094, 17.156], [5.466, 10.344, 17.809], [5.685, 8.092, 16.611], [9.637, 4.753, 14.369], [7.652, 4.464, 19.545], [2.367, 1.727, 14.54], [7.182, 3.425, 10.647]]}, "structure_after_r2SCAN": {"cell_angstrom": [10.5, 10.5, 29.0], "elements": "Si Si Si O O Si O Si O O O O O Si O Si O Si O O O Si O O Si O O O O O Si Si Si O Si Si O Si O O O O Si O Si O O O O O Si Si O O O Si Si O O O Si O O Si O O O O O O O O Hf O O O Hf O O O O O O O O O O O Hf Hf O O O O Hf O Hf Hf Hf Hf Hf O O O O Hf O Hf O Hf Hf O O O O Hf O O Hf O Hf Hf Hf O O Hf Hf O Hf Hf O O O O Hf O O O O O O O O O O Sr O O O Nb Nb O O O Sr O Sr O O Sr O Sr Sr", "tags": "1000001001111010101000100000111111001100000110100011111111101111011010001222122122122221111112211121212112121222112111222112211122122121112212211111111111111111111", "positions_angstrom": [[3.721, 6.508, 11.841], [4.351, 6.326, 8.743], [2.448, 8.462, 7.894], [2.838, 4.144, 6.054], [7.627, 9.33, 5.196], [5.653, 1.527, 7.643], [4.92, 0.962, 8.939], [7.677, 0.293, 5.891], [6.146, 0.677, 6.324], [3.085, 2.099, 11.781], [4.598, 3.21, 13.471], [3.926, 6.434, 10.259], [6.994, 9.964, 12.639], [7.079, 5.138, 5.996], [1.133, 7.346, 15.311], [1.261, 4.443, 6.304], [1.612, 3.707, 10.464], [0.442, 7.311, 6.245], [5.411, 9.594, 10.462], [1.574, 8.473, 6.51], [0.241, 3.421, 5.503], [9.214, 2.897, 5.819], [1.038, 2.976, 13.137], [8.537, 1.519, 5.16], [8.112, 7.9, 5.826], [5.745, 7.101, 8.585], [7.882, 7.853, 7.447], [10.353, 6.924, 7.695], [9.717, 4.781, 9.906], [1.855, 10.105, 13.214], [0.413, 7.333, 9.195], [9.551, 1.122, 11.254], [9.081, 6.079, 10.763], [1.361, 6.15, 9.737], [7.291, 6.694, 8.436], [4.309, 4.074, 6.732], [8.99, 5.719, 12.267], [6.816, 9.564, 16.63], [3.362, 9.729, 8.242], [4.557, 2.524, 7.045], [8.149, 4.062, 5.435], [8.451, 0.153, 7.308], [8.473, 1.536, 8.177], [9.814, 7.496, 10.362], [4.14, 10.209, 9.59], [7.405, 5.312, 7.588], [1.33, 8.618, 9.065], [3.285, 7.091, 7.808], [7.002, 2.208, 8.246], [9.685, 7.836, 5.392], [5.694, 10.418, 11.869], [1.536, 2.609, 11.666], [7.68, 6.279, 9.945], [2.85, 5.335, 12.571], [0.589, 1.49, 10.965], [2.616, 7.393, 15.833], [2.954, 9.577, 12.225], [8.859, 1.259, 9.717], [3.698, 6.878, 14.707], [4.376, 4.826, 8.167], [4.566, 2.778, 11.886], [5.107, 6.319, 12.661], [5.073, 3.873, 10.893], [0.812, 4.654, 9.497], [0.984, 4.418, 7.923], [2.978, 10.215, 10.703], [4.435, 10.004, 12.855], [9.368, 2.627, 7.417], [9.472, 10.281, 12.132], [7.318, 6.586, 5.262], [1.026, 5.926, 5.666], [5.529, 4.662, 5.807], [1.668, 10.122, 19.55], [4.298, 6.498, 21.86], [6.786, 1.252, 23.619], [4.298, 9.997, 21.862], [6.813, 2.982, 19.58], [6.828, 6.498, 21.662], [1.581, 6.494, 21.683], [5.51, 6.072, 17.982], [6.785, 4.749, 23.616], [3.986, 1.244, 23.68], [5.602, 1.202, 20.021], [9.225, 8.246, 23.682], [1.54, 4.744, 23.639], [6.786, 8.254, 23.612], [9.555, 2.991, 21.868], [8.588, 1.993, 14.85], [7.127, 10.08, 19.534], [4.314, 8.093, 18.01], [5.828, 8.27, 19.678], [10.878, 4.76, 20.046], [8.219, 6.716, 18.004], [6.827, 10.005, 21.658], [2.837, 6.495, 23.263], [8.63, 4.649, 16.364], [1.808, 6.313, 19.464], [9.612, 4.88, 18.069], [10.673, 1.243, 22.163], [7.121, 6.049, 16.278], [8.078, 9.996, 23.247], [2.755, 4.49, 18.895], [1.582, 9.996, 21.682], [8.67, 2.145, 12.172], [5.72, 4.748, 20.144], [2.837, 2.993, 23.262], [0.603, 8.247, 20.008], [10.67, 4.742, 22.165], [8.441, 8.597, 19.904], [8.078, 6.496, 23.25], [2.837, 9.995, 23.263], [9.555, 9.994, 21.866], [2.81, 1.578, 19.522], [3.449, 2.341, 16.869], [6.83, 2.994, 21.66], [1.375, 2.977, 19.528], [3.212, 7.613, 19.589], [7.996, 1.375, 19.091], [8.078, 2.992, 23.249], [3.985, 8.245, 23.679], [5.416, 4.747, 22.143], [4.054, 4.409, 17.235], [6.786, 6.368, 19.524], [1.582, 2.989, 21.68], [4.301, 2.996, 21.864], [9.711, 8.277, 18.439], [4.327, 1.258, 18.288], [3.034, 6.468, 17.205], [5.416, 8.249, 22.141], [5.418, 1.247, 22.143], [3.445, 9.924, 18.594], [1.541, 8.246, 23.64], [9.224, 4.742, 23.68], [10.818, 6.53, 18.078], [10.671, 8.245, 22.165], [10.684, 3.18, 17.891], [10.894, 1.216, 20.041], [10.926, 9.849, 18.0], [1.542, 1.247, 23.64], [9.228, 1.242, 23.681], [9.587, 10.039, 14.795], [9.555, 6.495, 21.87], [3.984, 4.747, 23.678], [2.919, 4.38, 15.422], [6.924, 10.272, 15.205], [10.617, 8.315, 13.432], [2.932, 7.945, 12.082], [3.309, 8.778, 16.342], [5.501, 3.088, 18.075], [4.049, 5.038, 14.13], [8.399, 0.477, 13.849], [5.654, 1.524, 11.674], [8.193, 9.535, 17.508], [7.75, 6.883, 14.742], [5.827, 8.154, 14.026], [5.466, 4.973, 15.583], [9.501, 1.158, 17.075], [5.862, 10.359, 17.717], [6.11, 8.103, 16.555], [9.503, 4.112, 14.003], [8.111, 4.525, 19.324], [2.712, 1.693, 14.523], [7.294, 3.477, 10.568]]}, "run_times": ["melt and quench of 2 cells with the learned potential PET-MAD, 64 runs (163 atoms): 3,030 to 8,620 s each on 4 vCPUs (AMD EPYC, Intel Xeon).", "r²SCAN relaxation, 128 runs (163 atoms): 146 to 1,236 s each on 16 vCPUs (AMD EPYC, Intel Xeon).", "HSE06 single point, 4 runs (163 atoms): 432 to 804 s each on 16 vCPUs (AMD EPYC)."]}